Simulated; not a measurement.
{"formula": "Nb2NiSe4S2", "space_group": "C2/m", "property": "band gap", "method": {"name": "HSE06, without phonons or spin–orbit coupling", "program": "dft", "known_error": "In our tests HSE06 closed several narrow gaps, of up to 0.3 eV, and an optical one of 0.75 eV. A zero can also be false where the real crystal has a lower symmetry."}, "notes": ["The calculation keeps the crystal's symmetry, so it could miss a gap that needs orbitals or charges to order, or atoms to pair."], "structure": {"cell": {"a": 12.47, "b": 3.351, "c": 10.54, "beta": 120.79}, "sites": [["Ni", "2a", 0, 0, 0], ["Nb", "4i", 0.321, 0, 0.7157], ["Se", "4i", 0.2165, 0, 0.1228], ["Se", "4i", 0.3485, 0, 0.4731], ["S", "4i", 0.01, 0, 0.2136]], "relaxed_in": "r²SCAN+rVV10", "starting_structure": "a calculated one from the Open Quantum Materials Database"}, "values": {"band_gap_eV": 0.0}, "ground_state": {"method": "r²SCAN+rVV10", "program": "dft", "energy_above_hull_meV_per_atom": 42, "band_gap_eV": 0.0, "magnetic_order": "none"}, "notes_on_the_results": {"notes": ["The valence and conduction bands overlap, by at least 0.54 eV."]}, "run_times": {"this_property": ["HSE06 single point with band energies (9 atoms, 108 k-points, bands at 9 k-points): 33 s on 16 vCPUs (AMD EPYC).", "HSE06 single point (9 atoms, 108 k-points): 30 s on 16 vCPUs (Intel Xeon).", "Together these used 17 vCPU-minutes."]}}